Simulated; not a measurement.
{"series": "TiBr* → Ti* + Br* on Al₃Ti(110)", "what_changes": "the layer that covers the face", "about": "These values are gathered from the members' own records, and the series may have further members that aren't given here. A pair of members is compared in the methods that have both. The methods disagree on it if two put it in opposite orders, each by more than any stated margin, and it's otherwise too close to tell if one is within that margin. Signs are counted likewise. A percentage is null where the mean size is within the margin. Agreement between methods doesn't show that they're right.", "quantities": [{"quantity": "the top above the reactants, in eV", "methods_and_checks": ["Plane-wave PAW DFT. rev-vdW-DF2 made the structures and vibrations, from starts that learned potentials proposed, and r²SCAN+rVV10, optB88-vdW and RPBE are single points on those structures. optB88-vdW is close kin to rev-vdW-DF2, so their agreement shows little. RPBE has no dispersion, so it binds large fragments too weakly, to the slab and to each other. A star marks what is adsorbed. Energies are electronic, with no zero-point energy unless they say so. PET-MAD ran with D3 dispersion. A covered cell keeps its whole layer, and no barrier to getting through that is counted. Against 15 barriers of small molecules on Ru, Rh, Ir and NiAl, derived from measurements (three are those of functionals that match molecular beams, one of them RPBE), the mean absolute error was 0.41 eV (46% of the mean size) in rev-vdW-DF2, 0.50 (55%) in r²SCAN+rVV10, 0.35 (39%) in optB88-vdW and 0.16 (18%) in RPBE. On average rev-vdW-DF2 put the 7 from the gas 0.56 eV (77%) too low, the 5 splittings on the surface 0.29 eV (31%) too low and the 3 recombinations 0.28 eV (22%) too high. In rev-vdW-DF2, 29 differences between them of over 0.2 eV (0.87 on average) were 58% off, and 86% had the right sign. So rev-vdW-DF2 missed our pass mark (0.2 eV and 25%, with differences under 50% off and 85% right in sign). RPBE met it. Trends between faces are barely tested. No measured case had a halogen, a precursor or a large ligand, or was on Mo or a silicide. That check is of clean faces. Among spectators only two values were checked, water's binding among O on Ru and CO's barrier to burning among O on Rh (with 0.44 of a layer, against the measured 0.5), and the mean absolute error was 0.18 eV (20% of the mean size) in rev-vdW-DF2, 0.33 (37%) in r²SCAN+rVV10, 0.18 (21%) in optB88-vdW and 0.27 (30%) in RPBE. These are too few for a pass."], "members": [{"member": "none", "r²SCAN+rVV10": 1.27, "optB88-vdW": 1.22, "RPBE": 1.31}, {"member": "Al(CH3)*, 8 in the cell, or 5.7 a nm²", "note": "Its own record lists doubts. ", "r²SCAN+rVV10": 1.55, "optB88-vdW": 1.41, "RPBE": 1.68}]}]}